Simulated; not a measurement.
{"formula": "MgSiAsP", "space_group": "I2_12_12_1", "property": "band gap", "method": {"name": "HSE06, without phonons or spin–orbit coupling, but for the values that name the coupling", "program": "dft", "known_error": "In our tests on 150 semiconductors to which it gave 1 to 4 eV, HSE06 missed the measured gap by 0.3 eV on average, and was up to about 1 eV too narrow in ionic ones."}, "values": {"band_gap_eV": 1.89, "gap_type": "direct", "valence_top_at": "Γ", "conduction_bottom_at": "Γ", "least_direct_gap_eV": 1.89, "band_gap_with_spin_orbit_eV": 1.87}, "structure": {"cell": {"a": 5.78, "b": 5.853, "c": 10.44}, "sites": [["Mg", "4c", 0, 0.25, 0.1172], ["Si", "4c", 0, 0.25, 0.621], ["As", "4a", 0.2838, 0, 0.25], ["P", "4b", 0.25, 0.5452, 0]], "relaxed_in": "r²SCAN", "starting_structure": "a calculated one, made by putting other elements into a structure from the Materials Project or the Crystallography Open Database and relaxing it with the learned potential PET-OMat"}, "ground_state": {"method": "r²SCAN", "program": "dft", "energy_above_hull_meV_per_atom": 5, "band_gap_eV": 1.56, "magnetic_order": "none"}, "notes_on_the_results": {"notes": ["The gap with spin–orbit coupling is HSE06's, less the 0.02 eV that the coupling takes from the gap in r²SCAN on this structure."]}, "run_times": {"this_property": ["HSE06 single point with band energies (8 atoms, 4×4×4 k-mesh, bands at 3 k-points): 22 s on 16 vCPUs (AMD EPYC).", "r²SCAN+SOC single point with band energies (8 atoms, 72 k-points, with a search for the band edges over many further k-points): 18 s on 16 vCPUs (AMD EPYC).", "Together these used 11 vCPU-minutes.", "Of these, the runs added for a study of the band edges with spin–orbit coupling (methods run: r²SCAN+SOC) used 4.8 vCPU-minutes.", "A calculation may also rest on runs that weren't added for it."]}}